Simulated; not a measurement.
{"formula": "ScF3", "space_group": "R-3c", "property": "orbital make-up of the electronic states", "method": {"name": "r²SCAN, with Löwdin's projections of the states", "program": "our DFT code", "known_error": "In our tests on 61 crystals, our DFT code and VASP agreed within 0.05 eV on a centre and 1 point on a share nine times in ten, but another choice of orbitals often changes a share by 10 to 60% of itself, and typically moves a centre by 0.1 eV, or by 0.3 for an early metal's d and 0.7 for a metal's p."}, "notes": ["Our DFT code projects the states on free atoms' orbitals, made orthogonal by Löwdin's method, and our own script averages over energy, so counts and shares are approximate.", "A shell's centre is the mean energy of the middle 80% of its filled states, over all its element's atoms, and its marks are the means around their 10% and 90% points. Its count includes its share of the bonds, so a formally empty shell has one too.", "What a shell has below the lowest energy that is counted, as in the 2s bands of N, O and F, is left out, so its count can be short.", "Energies are from the valence-band top, and states are counted down to −12 eV. A shell may have gaps between its marks, so its centre is a mean and needn't be a level. Weight in a distant band can pull a mark far out, and the centre too.", "The shares of the highest filled and the lowest empty state are means over any states that are degenerate with them. Those within 0.3 eV can differ, since a flatter band nearby can outweigh that state.", "Most metals' empty p shells aren't projected on, so their neighbours' counts and shares take in part of that weight.", "The d shell of Sc is wide enough to take in part of the neighbours' states, so its weight in the filled states can be too high.", "The remaining notes are on the crystal's structure and ground state.", "The gap of a halide in r²SCAN is typically 25 to 35% too narrow, by our tests."], "values": {"filled_shells": {"Sc 3d": {"electrons_per_atom": 1.0, "centre_eV": -1.97, "lower_mark_eV": -2.8, "upper_mark_eV": -1.0}, "F 2p": {"electrons_per_atom": 5.6, "centre_eV": -1.22, "lower_mark_eV": -2.5, "upper_mark_eV": -0.3}}, "shares_within_0.3_eV_of_the_valence_band_top_percent": {"F 2p": 100}, "shares_within_0.3_eV_of_the_conduction_band_bottom_percent": {"Sc 3d": 98, "F 2p": 2}, "shares_of_the_highest_filled_state_percent": {"F 2p": 100}, "shares_of_the_lowest_empty_state_percent": {"Sc 3d": 100}}, "structure": {"cell": {"a": 5.622, "c": 13.968}, "sites": [["Sc", "6b", 0, 0, 0], ["F", "18e", 0.4516, 0, 0.25]], "relaxed_in": "r²SCAN", "starting_structure": "a calculated one from the Materials Project"}, "ground_state": {"method": "r²SCAN", "program": "our DFT code", "energy_above_hull_meV_per_atom": 0, "magnetic_order": "none"}, "run_times": {"this_property": ["Our DFT code, r²SCAN single point with density of states (8 atoms, 6×6×6 k-mesh, 12×12×12 k-mesh for the density of states): 9 s on 16 vCPUs (AMD EPYC)."]}}